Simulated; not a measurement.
{"title": "HF breaking the last Si–O back bond of (*O)SiF₃, with MeOH as the proton's relay, on α-cristobalite SiO₂(101) with 4.9 single silanols per nm² (after 2 HF)", "sort": "cleavage of the last back bond", "process": "chemical etching, by neutral molecules or atoms in a vacuum, with no ions, light or solvent", "equation": "(*O)SiF₃ + HF(g) + MeOH(g) → *OH + CH₃OH(g) + SiF₄(g)", "notation": "A star marks an atom that is bound to the rest of the solid, a dot a dangling bond, and (g) one molecule or atom in the gas.", "surface": "α-cristobalite SiO₂(101) with 4.9 single silanols per nm². On the reacting Si atom, F took the place of OH. The surface had already been through (*O)₃SiF + HF(g) → (*O)₂SiF₂ + *OH. Then came (*O)₂SiF₂ + HF(g) → (*O)SiF₃ + *OH. Each earlier step gave the lowest such product that a search found, whatever its barrier.", "molecules": ["HF, hydrogen fluoride", "MeOH, methanol"], "series": [{"series": "A molecule breaks one of a surface atom's bonds (the etchant: HF; the surface: α-cristobalite SiO₂(101) with 4.9 single silanols per nm²; the site: 1; the bond: to *O (a back bond); the atom's end groups: F₃; the atom's bonds to the solid: 1; the earlier steps: 2 × HF)", "what_changes": "the proton's relay", "here": "MeOH"}, {"series": "A molecule breaks one of a surface atom's bonds (the etchant: HF; the proton's relay: MeOH; the atom's end groups: F₃; the atom's bonds to the solid: 1; the earlier steps: 2 × HF; the kind of bond: one to the solid)", "what_changes": "the surface and its site", "here": "α-cristobalite SiO₂(101) with 4.9 single silanols per nm²; site 1; (*O)SiF₃; bond to *O (a back bond)"}, {"series": "A molecule breaks one of a surface atom's bonds (the etchant: HF; the proton's relay: MeOH; the surface: α-cristobalite SiO₂(101) with 4.9 single silanols per nm²; the site: 1; the atom's end groups at first: F; the kind of bond: one to the solid; the earlier steps' gas: HF)", "what_changes": "the number of earlier steps on that atom", "here": "2, (*O)SiF₃, bond to *O (a back bond)"}], "method": {"slab": "The slab was cut from the bulk crystal, with two sheets of tetrahedra. Its lowest layers are held at the bulk's places, and their cut bonds are capped with H. Its top was annealed with the learned potential PET-MAD-S 1.6, and r²SCAN+rVV10 then chose among several forms. For this record DFT relaxed all but the 40 held atoms of the slab's 115 (Si₃₂H₁₇O₆₃F₃), in a periodic cell of 12.86 by 12.86 Å at 99° (1.63 nm²) that is 25 Å high. The cell's sides and the held atoms' places were set beforehand, with our DFT code, another plane-wave PAW code.", "dft": "Plane-wave PAW DFT in VASP 6.6.1, with a cutoff of 500 eV, the Γ point alone, Gaussian smearing of 0.01 eV and a dipole correction. Each gas is one molecule in a box, at the same cutoff. The PAW datasets are VASP's C_GW_new, F_GW_new, H_GW, O_GW_new and Si, whose projectors are applied in real space on slabs. Structures were converged on r²SCAN+rVV10's own forces, to 0.03 eV/Å unless a doubt says otherwise, by our optimiser, in which a learned potential only chooses the next point. Each energy is then a single point from a fresh start, with its total moment held at a whole number. Where a closed shell on a slab had orbitals that polarise easily, or a narrow gap, a start with opposed moments was tried too, and a triplet if that won, if the gap was narrow or, in r²SCAN+rVV10, if one atom had filled and empty levels close together. A molecule with a small gap was tried at other total moments. Other methods began from r²SCAN+rVV10's moments, and on a slab kept an open shell's total. The lowest state is given, and that search can miss a lower one. The values in HSE06-D3(BJ), rev-vdW-DF2 and RPBE are such single points on r²SCAN+rVV10's structures, and not those methods' own minima or saddles. RPBE has no dispersion term, so can put a state that dispersion binds, as it does a large adsorbed molecule, far too high. Short launches in RPBE start each run, seed its spins, and print the charges of r²SCAN+rVV10's orbitals, which they then hold still. Their energies and forces, of which VASP can warn, aren't used. HSE06's exact exchange is on VASP's coarser grid (PRECFOCK = Fast), which by an estimate puts about 1% of such cases off by 0.02 to 0.05 eV, or over 10% of a small value.", "search": "Paths were searched with the potential PET-MAD (PET-MAD-S 1.6, learned from r²SCAN without spin), with D3(BJ) added. From 1 choice of reacting atoms it relaxed 179 poses with the bonds half made, tried to climb from 34 of them to saddles, and drove the bonds from 16 other starts, and found 34 paths, repeats included. 7 of the lowest paths were then tried in DFT. The record gives one that runs downhill from the gas if there is one, and otherwise the lowest, preferring those without side reactions. Each saddle has a negative curvature in DFT, and was followed down on both sides. A lower path, or another reaction altogether, may exist. Any barrier between the gas and the path's start wasn't searched for in DFT. Beside those counts, a second search from 37 new starts, with another learned potential, offered DFT two further paths. The path that is given came from it. The lowest product was also sought by a second search, from new starts. Adsorbed forms were then sought again, by 234 relaxations on PET-MAD, this time also keeping those in which a proton passes to a base. DFT relaxed none of the new forms.", "clusters": "A value “on a cluster” is the slab's in HSE06-D3(BJ), plus the named method's less HSE06-D3(BJ)'s on CH12F4O3Si3, which is cut from each structure around the reacting atoms, with H on its 6 cut bonds. A gas is its own cluster. Those runs are PySCF's, all-electron and scalar-relativistic (X2C), with density fitting and no counterpoise correction. The functionals are in x2c-TZVPPall with added diffuse functions, and the VV10 and rVV10 terms are evaluated on densities that were converged without them. CCSD(T) is on restricted Hartree–Fock orbitals in x2c-TZVPPall, with a frozen core, and without the empty natural orbitals that MP2 and HSE06 hardly fill. MP2 adds those orbitals and the step to x2c-QZVPPall with diffuse functions, without extrapolating. Whatever the cluster leaves out, such as most of a molecule's binding by dispersion, stays the hybrid's. As a test of the cut, the change from r²SCAN+rVV10 to HSE06-D3(BJ) in the barrier differs by 0.06 eV between cluster and slab, or 11% of that value. In six steps of deposition, ωB97M-V's values on a cluster lay a mean 0.07 eV (6%) from its values on the whole slab in our DFT code, mostly binding more, and 0.19 eV (25%) for one adsorption.", "zero_point_terms": "They are harmonic, from the vibrations of 14 atoms at and around the reacting bonds, with all the others held. DFT's are from central differences of 0.03 Å, which soften the turning of an X–H, so that a free H₂'s or HF's reads up to about 200i cm⁻¹. "}, "known_errors": ["Where 17 saddles from the same search were set against experiments, mostly for small molecules on silicon and metals, r²SCAN+rVV10's energy from the gas was off by 0.38 eV on average (70% of their mean size), and too low in 16. Against seven measured activation energies of eliminations from silanes, halodisilanes and germanes in the gas, r²SCAN+rVV10 with zero-point terms was off by 0.18 eV on average (8%), and missed our mark on the changes between like reactions (0.28 eV off, or about 100% of their mean size). On those molecules ωB97M-V (7%) and CCSD(T) (5%) met our marks. The highest step of one atom's removal didn't predict the measured activation energies of eight whole etches of Si and SiO₂, and missed our mark. Three of those, all by halogens or their atoms, had a stage for which no path to a stable product was found, and the other five were off by 0.8 eV on average (about 80%). These checks, and any counts of repeated searches, are from calculations in our DFT code, another code. The quickest 26 of 28 steps that were searched afresh in both codes had the same sort of outcome, though in one a search found only a part of the path. Their r²SCAN+rVV10 barriers and other energies differed by a mean 0.018 eV (under 2%), and by at most 0.05 eV but for two reaction energies (0.13 and 0.28 eV), whose searches probably found different products. The other 2 weren't compared.", "In a random 44 steps with a whole barrier, a harder search from another seed moved that by a mean 0.04 eV (3%), and lowered no highest saddle by over 0.05 eV, but in two it found only a barrier 0.3 or 0.5 eV (5 or 48%) higher. Of eight with a partial or stray path, it lowered one by 1.05 eV (75% of those barriers' mean). Of 11 with no barrier, it gave a saddle in one. ", "Energies are electronic ones, extrapolated to no smearing, with no zero-point, thermal or entropy terms and no spin–orbit coupling. They hold for this slab and coverage, and the slab's size wasn't varied for this case.", "A lower adsorbed form may still lie nearby. ", "A surface that earlier steps prepared may not be in its lowest form. "], "doubts": ["Some of these results are doubtful; see the notes after them."], "reacting_bonds": {"mechanism_searched": "The reacting Si atom gains F, and the O atom from which it parts gains H. The proton goes by way of MeOH, which takes it and gives up one of its own.", "site_and_mechanism": "by a relay", "bonds_to_form": ["Si81–F116", "O119–H117", "O85–H123"], "bonds_to_break": ["F116–H117", "O119–H123", "Si81–O85"]}, "outcome": "4 saddles were found on the path. The step's largest rise is from the path's start to the products apart.", "values": [{"quantity": "barrier", "definition": "The energy of saddle 2 less that of the path's start. It's the path's largest rise from a minimum to a later saddle. Each method takes its own largest such value, among the sound states that it calculated, so in RPBE it's from the path's start to saddle 3.", "eV": {"r²SCAN+rVV10": 0.57, "CCSD(T) on a cluster": 0.68, "HSE06-D3(BJ)": 0.64, "rev-vdW-DF2": 0.62, "RPBE": 1.11, "ωB97M-V on a cluster": 0.55}, "agreement": "The slab's 3 methods with dispersion span 0.07 eV, or 12% of r²SCAN+rVV10's value.", "zero_point_term_to_add_eV": {"r²SCAN+rVV10": 0.02}}, {"quantity": "saddle's energy from the gas", "definition": "The energy of saddle 2 less that of the reactants apart. It's negative where the saddle lies below the gas's level. Each method takes its own largest such value, among the sound states that it calculated, so in RPBE it's from the reactants apart to saddle 3.", "eV": {"r²SCAN+rVV10": -0.85, "CCSD(T) on a cluster": -0.45, "HSE06-D3(BJ)": -0.55, "rev-vdW-DF2": -0.63, "RPBE": 0.79, "ωB97M-V on a cluster": -0.64}, "agreement": "The slab's 3 methods with dispersion agree on the sign, and span 0.30 eV, or 35% of r²SCAN+rVV10's value. RPBE, without dispersion, has the opposite sign to r²SCAN+rVV10.", "zero_point_term_to_add_eV": {"r²SCAN+rVV10": 0.18}}, {"quantity": "reverse barrier", "definition": "The energy of saddle 2 less that of the path's end. It's the largest such rise on the way back from the path's end. Each method takes its own largest such value, among the sound states that it calculated, so in RPBE it's from the path's end to saddle 3.", "eV": {"r²SCAN+rVV10": 0.46, "CCSD(T) on a cluster": 0.64, "HSE06-D3(BJ)": 0.56, "rev-vdW-DF2": 0.56, "RPBE": 1.35, "ωB97M-V on a cluster": 0.48}, "agreement": "The slab's 3 methods with dispersion span 0.10 eV, or 22% of r²SCAN+rVV10's value.", "zero_point_term_to_add_eV": {"r²SCAN+rVV10": 0.01}}, {"quantity": "largest rise", "definition": "Each method's own largest rise from one state to a later one, between the reactants and the products, among the states that it calculated. In r²SCAN+rVV10 it's from the path's start to the products apart.", "eV": {"r²SCAN+rVV10": 1.32, "CCSD(T) on a cluster": 1.11, "HSE06-D3(BJ)": 1.17, "rev-vdW-DF2": 1.14, "RPBE": 1.11, "ωB97M-V on a cluster": 1.18}, "agreement": "The slab's 3 methods with dispersion span 0.18 eV, or 14% of r²SCAN+rVV10's value.", "zero_point_term_to_add_eV": {"r²SCAN+rVV10": -0.09}}, {"quantity": "adsorption energy", "definition": "The energy of the path's start less that of the reactants apart. It's negative where the gas binds, before it reacts. Only places near the reacting sites were searched.", "eV": {"r²SCAN+rVV10": -1.42, "CCSD(T) on a cluster": -1.12, "HSE06-D3(BJ)": -1.19, "rev-vdW-DF2": -1.26, "RPBE": -0.32, "ωB97M-V on a cluster": -1.19}, "agreement": "The slab's 3 methods with dispersion agree on the sign, and span 0.23 eV, or 16% of r²SCAN+rVV10's value. RPBE, without dispersion, has the same sign as r²SCAN+rVV10.", "zero_point_term_to_add_eV": {"r²SCAN+rVV10": 0.16}}, {"quantity": "reaction energy", "definition": "The energy of the products apart less that of the reactants apart. It's negative where the step releases energy. The surface after was relaxed from this path's end, and may not be in its lowest form.", "eV": {"r²SCAN+rVV10": -0.1, "CCSD(T) on a cluster": -0.01, "HSE06-D3(BJ)": -0.01, "rev-vdW-DF2": -0.12, "RPBE": -0.46, "ωB97M-V on a cluster": -0.02}, "agreement": "The slab's 3 methods with dispersion agree on the sign, and span 0.11 eV. RPBE, without dispersion, has the same sign as r²SCAN+rVV10.", "zero_point_term_to_add_eV": {"r²SCAN+rVV10": 0.07}}, {"quantity": "reaction energy to the lowest product found", "definition": "The same equation's energy, to the lowest product of a separate search over sites and conformers, which a learned potential proposed and DFT relaxed. No path to that product was calculated. This case's series take this value. Its route or site: by a relay. In it O85 is bonded to H123 and Si61; H123 is bonded to O85.", "eV": {"r²SCAN+rVV10": -0.19, "HSE06-D3(BJ)": -0.1, "rev-vdW-DF2": -0.2, "RPBE": -0.53}, "agreement": "The slab's 3 methods with dispersion agree on the sign, and span 0.10 eV, or 53% of r²SCAN+rVV10's value. RPBE, without dispersion, has the same sign as r²SCAN+rVV10."}, {"quantity": "reaction energy before anything leaves", "definition": "The energy of the path's end less that of the reactants apart.", "eV": {"r²SCAN+rVV10": -1.31, "CCSD(T) on a cluster": -1.08, "HSE06-D3(BJ)": -1.11, "rev-vdW-DF2": -1.19, "RPBE": -0.55, "ωB97M-V on a cluster": -1.12}, "agreement": "The slab's 3 methods with dispersion agree on the sign, and span 0.20 eV, or 15% of r²SCAN+rVV10's value. RPBE, without dispersion, has the same sign as r²SCAN+rVV10.", "zero_point_term_to_add_eV": {"r²SCAN+rVV10": 0.17}}, {"quantity": "desorption energy of what leaves", "definition": "The energy of the products apart less that of the path's end. It includes the surface's relaxation afterwards, and no barrier to it was searched for.", "eV": {"r²SCAN+rVV10": 1.21, "CCSD(T) on a cluster": 1.07, "HSE06-D3(BJ)": 1.1, "rev-vdW-DF2": 1.07, "RPBE": 0.1, "ωB97M-V on a cluster": 1.11}, "agreement": "The slab's 3 methods with dispersion agree on the sign, and span 0.14 eV, or 12% of r²SCAN+rVV10's value. RPBE, without dispersion, has the same sign as r²SCAN+rVV10.", "zero_point_term_to_add_eV": {"r²SCAN+rVV10": -0.1}}], "rate_constants": {"about": "log₁₀ of rates in s⁻¹ over one saddle at one site, by harmonic transition-state theory. Each takes its method's energies, and r²SCAN+rVV10's quantum vibrations of the atoms that the zero-point terms cover, with those under 50 cm⁻¹ raised to that. The spread is that of the methods with dispersion. It isn't the whole error, since tunnelling, other paths, anharmonic motion and the other atoms' entropy are left out. None is given where a barrier is too low for the theory, or from a molecule that the method binds by under 3kT. They haven't been checked against measurements, and aren't rates of growth or etching.", "tables": [{"of": "From the path's start over saddle 2. The molecule can desorb instead, so this doesn't rank gases by how readily they react. The products lie above this saddle, so the whole step can be far slower. In RPBE another of the path's rises is larger, so there the step can be slower than this.", "rates": [{"celsius": 25, "log10_per_second": {"r²SCAN+rVV10": 1.7, "CCSD(T) on a cluster": -0.1, "HSE06-D3(BJ)": 0.6, "rev-vdW-DF2": 0.9, "RPBE": -4.8, "ωB97M-V on a cluster": 2.0}, "spread_in_decades": 2.1}, {"celsius": 250, "log10_per_second": {"r²SCAN+rVV10": 5.9, "CCSD(T) on a cluster": 4.9, "HSE06-D3(BJ)": 5.3, "rev-vdW-DF2": 5.4, "RPBE": 2.2, "ωB97M-V on a cluster": 6.1}, "spread_in_decades": 1.2}, {"celsius": 600, "log10_per_second": {"r²SCAN+rVV10": 8.1, "CCSD(T) on a cluster": 7.5, "HSE06-D3(BJ)": 7.7, "rev-vdW-DF2": 7.8, "RPBE": null, "ωB97M-V on a cluster": 8.2}, "spread_in_decades": 0.7}]}, {"of": "Backwards from the path's end over saddle 2. The molecule can desorb instead, so this doesn't rank gases by how readily they react.", "rates": [{"celsius": 25, "log10_per_second": {"r²SCAN+rVV10": 2.5, "CCSD(T) on a cluster": -0.5, "HSE06-D3(BJ)": 0.8, "rev-vdW-DF2": 0.9, "RPBE": null, "ωB97M-V on a cluster": 2.1}, "spread_in_decades": 3.0}, {"celsius": 250, "log10_per_second": {"r²SCAN+rVV10": 5.6, "CCSD(T) on a cluster": 3.9, "HSE06-D3(BJ)": 4.7, "rev-vdW-DF2": 4.7, "RPBE": null, "ωB97M-V on a cluster": 5.4}, "spread_in_decades": 1.7}, {"celsius": 600, "log10_per_second": {"r²SCAN+rVV10": 7.3, "CCSD(T) on a cluster": 6.3, "HSE06-D3(BJ)": 6.7, "rev-vdW-DF2": 6.7, "RPBE": null, "ωB97M-V on a cluster": 7.2}, "spread_in_decades": 1.0}]}]}, "notes": ["Where two minima follow each other on the path, the saddle between them wasn't located. They can differ in conformation or in bonding.", "The first search's path had its top at -0.85 eV from the reactants apart in r²SCAN+rVV10, and a saddle at which none of the step's bonds was clearly changing. So the search was repeated from another seed. That gave a path whose saddles and end reach -0.88 eV, and whose reaction energy, with any further reactions, is -0.10 eV. It was less sound or not clearly better, so this record gives the first. The first's reaction energy is -0.10 eV."], "states": {"about": "All of these are r²SCAN+rVV10's, unless a key names another method. An atom's number is its place in the cell, and a bonded neighbour is any atom within about 1.3 times the sum of the covalent radii, which at a saddle can be a mere contact. Energies count from the surface before the step, with any arriving gas far away. An imaginary wavenumber is from DFT's curvature along a direction that the optimiser's model gave, so its size is roughly a lower limit. Stiff vibrations are the harmonic ones above 1300 cm⁻¹, of the atoms around the reacting bonds alone. A slab's gap and edges are those of the whole thin slab at its k-points, surface states and underside included, so they aren't the material's own. Where a molecule has no bound empty level, its LUMO is a state of its box. The dipole is the whole cell's, and is positive where its positive end is on top. Bader's charges are from VASP's smooth valence density, in basins that critic2 found, and in tests lay up to 0.23 e from those of our DFT code (about 6% of Si's, and 10% of H's). ", "in_order": [{"state": "the surface before the step", "is": "a minimum", "lengths_Å": {"Si81–O85": 1.59}, "bonded_neighbours_Å": {"Si81": "F111 1.57, F114 1.57, F112 1.57, O85 1.59", "O85": "Si81 1.59, Si61 1.62"}, "bader_charges_e": {"Si81": 3.28, "O85": -1.62}, "gap_eV": {"r²SCAN+rVV10": 6.63, "HSE06-D3(BJ)": 7.73}, "band_edges_from_the_vacuum_eV": {"r²SCAN+rVV10": {"highest_filled": -8.26, "lowest_empty": -1.62}, "HSE06-D3(BJ)": {"highest_filled": -9.2, "lowest_empty": -1.47}}, "dipole_e_Å": -0.17, "angles_deg": {"Si81–O85–Si61": 147}}, {"state": "the first arriving gas", "is": "a molecule of HF", "lengths_Å": {"F116–H117": 0.92}, "stiff_vibrations_per_cm": [4055], "bonded_neighbours_Å": {"F116": "H117 0.92", "H117": "F116 0.92"}, "bader_charges_e": {"F116": -0.77, "H117": 0.77}, "homo_lumo_gap_eV": {"r²SCAN+rVV10": 9.72, "HSE06-D3(BJ)": 10.73}}, {"state": "the second arriving gas", "is": "a molecule of CH₄O", "lengths_Å": {"O119–H123": 0.96}, "stiff_vibrations_per_cm": [1369, 1464, 1487, 1501, 2985, 3039, 3116, 3801], "bonded_neighbours_Å": {"O119": "H123 0.96, C118 1.42", "H123": "O119 0.96"}, "bader_charges_e": {"O119": -1.17, "H123": 0.61}, "homo_lumo_gap_eV": {"r²SCAN+rVV10": 6.37, "HSE06-D3(BJ)": 7.04}}, {"state": "the path's start", "is": "a minimum", "energy_eV": -1.42, "lengths_Å": {"Si81–F116": 4.11, "O119–H117": 1.38, "O85–H123": 3.12, "F116–H117": 1.02, "O119–H123": 0.98, "Si81–O85": 1.6}, "bonded_neighbours_Å": {"Si81": "F114 1.56, F112 1.57, F111 1.59, O85 1.60", "O85": "Si81 1.60, Si61 1.64", "F116": "H117 1.02", "H117": "F116 1.02", "O119": "H123 0.98, C118 1.45", "H123": "O119 0.98"}, "bader_charges_e": {"Si81": 3.28, "O85": -1.61, "F116": -0.81, "H117": 0.75, "O119": -1.22, "H123": 0.67, "sum over the atoms from the gas": 0.0}, "gap_eV": {"r²SCAN+rVV10": 6.53, "HSE06-D3(BJ)": 7.67}, "dipole_e_Å": -0.07}, {"state": "saddle 1", "is": "a saddle", "energy_eV": -0.88, "lengths_Å": {"Si81–F116": 2.65, "O119–H117": 1.48, "O85–H123": 3.01, "F116–H117": 0.98, "O119–H123": 0.97, "Si81–O85": 1.61}, "angles_deg": {"H117–F116–Si81": 94, "O85–Si81–F116": 80, "F116–H117–O119": 173, "H123–O119–H117": 109, "O119–H123–O85": 111, "Si81–O85–H123": 93}, "bonded_neighbours_Å": {"Si81": "F114 1.56, F112 1.57, F111 1.59, O85 1.61", "O85": "Si81 1.61, Si61 1.63", "F116": "H117 0.98", "H117": "F116 0.98", "O119": "H123 0.97, C118 1.43", "H123": "O119 0.97"}, "bader_charges_e": {"Si81": 3.28, "O85": -1.61, "F116": -0.82, "H117": 0.77, "O119": -1.21, "H123": 0.66}, "gap_eV": {"r²SCAN+rVV10": 6.19, "HSE06-D3(BJ)": 7.32}, "dipole_e_Å": -0.03}, {"state": "intermediate 1", "is": "a minimum", "energy_eV": -1.01, "lengths_Å": {"Si81–F116": 1.79, "O119–H117": 1.09, "O85–H123": 2.67, "F116–H117": 1.29, "O119–H123": 0.99, "Si81–O85": 1.66}}, {"state": "saddle 2", "is": "a saddle", "energy_eV": -0.85, "lengths_Å": {"Si81–F116": 1.74, "O119–H117": 1.05, "O85–H123": 2.51, "F116–H117": 1.39, "O119–H123": 1.0, "Si81–O85": 1.7}, "angles_deg": {"H117–F116–Si81": 105, "O85–Si81–F116": 86, "F116–H117–O119": 177, "H123–O119–H117": 108, "O119–H123–O85": 104, "Si81–O85–H123": 106}, "bonded_neighbours_Å": {"Si81": "F112 1.62, F111 1.63, F114 1.65, F116 1.74, O85 1.70", "O85": "Si61 1.58, Si81 1.70", "F116": "Si81 1.74", "H117": "O119 1.05", "O119": "H123 1.00, H117 1.05, C118 1.46", "H123": "O119 1.00"}, "bader_charges_e": {"Si81": 3.31, "O85": -1.62, "F116": -0.82, "H117": 0.73, "O119": -1.24, "H123": 0.7}, "gap_eV": {"r²SCAN+rVV10": 6.52, "HSE06-D3(BJ)": 7.65}, "dipole_e_Å": -0.05}, {"state": "intermediate 2", "is": "a minimum", "energy_eV": -0.97, "lengths_Å": {"Si81–F116": 1.74, "O119–H117": 1.05, "O85–H123": 2.53, "F116–H117": 1.39, "O119–H123": 1.0, "Si81–O85": 1.74}, "other_bonds_since_the_reactants": "O78–Si81 formed"}, {"state": "saddle 3", "is": "a saddle", "energy_eV": -0.88, "lengths_Å": {"Si81–F116": 1.74, "O119–H117": 1.03, "O85–H123": 1.87, "F116–H117": 1.46, "O119–H123": 0.99, "Si81–O85": 1.78}, "angles_deg": {"H117–F116–Si81": 108, "O85–Si81–F116": 87, "F116–H117–O119": 155, "H123–O119–H117": 99, "O119–H123–O85": 136, "Si81–O85–H123": 105}, "bonded_neighbours_Å": {"Si81": "F111 1.63, F112 1.64, F114 1.69, F116 1.74, O85 1.78, O78 1.92", "O85": "Si61 1.59, Si81 1.78", "F116": "Si81 1.74", "H117": "O119 1.03", "O119": "H123 0.99, H117 1.03, C118 1.47", "H123": "O119 0.99"}, "bader_charges_e": {"Si81": 3.32, "O85": -1.6, "F116": -0.83, "H117": 0.73, "O119": -1.25, "H123": 0.72}, "gap_eV": {"r²SCAN+rVV10": 6.51, "HSE06-D3(BJ)": 7.63}, "dipole_e_Å": -0.01, "other_bonds_since_the_reactants": "O78–Si81 formed"}, {"state": "intermediate 3", "is": "a minimum", "energy_eV": -1.06, "lengths_Å": {"Si81–F116": 1.65, "O119–H117": 0.97, "O85–H123": 1.05, "F116–H117": 2.11, "O119–H123": 1.48, "Si81–O85": 2.08}, "other_bonds_since_the_reactants": "O78–Si81 formed"}, {"state": "intermediate 4", "is": "a minimum", "energy_eV": -1.08, "lengths_Å": {"Si81–F116": 1.65, "O119–H117": 0.97, "O85–H123": 1.04, "F116–H117": 2.1, "O119–H123": 1.5, "Si81–O85": 2.18}, "other_bonds_since_the_reactants": "O78–Si81 formed"}, {"state": "saddle 4", "is": "a saddle", "energy_eV": -0.89, "lengths_Å": {"Si81–F116": 1.58, "O119–H117": 0.96, "O85–H123": 1.0, "F116–H117": 2.44, "O119–H123": 1.64, "Si81–O85": 2.73}, "angles_deg": {"H117–F116–Si81": 120, "O85–Si81–F116": 69, "F116–H117–O119": 110, "H123–O119–H117": 107, "O119–H123–O85": 174, "Si81–O85–H123": 91}, "bonded_neighbours_Å": {"Si81": "F111 1.56, F116 1.58, F112 1.58, F114 1.60", "O85": "H123 1.00, Si61 1.61", "F116": "Si81 1.58", "H117": "O119 0.96", "O119": "H117 0.96, C118 1.44", "H123": "O85 1.00"}, "bader_charges_e": {"Si81": 3.29, "O85": -1.5, "F116": -0.84, "H117": 0.67, "O119": -1.21, "H123": 0.69}, "gap_eV": {"r²SCAN+rVV10": 6.06, "HSE06-D3(BJ)": 7.14}, "dipole_e_Å": 0.03}, {"state": "the path's end", "is": "a minimum", "energy_eV": -1.31, "lengths_Å": {"Si81–F116": 1.57, "O119–H117": 0.97, "O85–H123": 1.0, "F116–H117": 2.88, "O119–H123": 1.64, "Si81–O85": 3.74}, "bonded_neighbours_Å": {"Si81": "F111 1.56, F112 1.56, F116 1.57, F114 1.57", "O85": "H123 1.00, Si61 1.63", "F116": "Si81 1.57", "H117": "O119 0.97", "O119": "H117 0.97, C118 1.44", "H123": "O85 1.00"}, "bader_charges_e": {"Si81": 3.29, "O85": -1.5, "F116": -0.83, "H117": 0.69, "O119": -1.23, "H123": 0.69}, "gap_eV": {"r²SCAN+rVV10": 6.41, "HSE06-D3(BJ)": 7.45}, "dipole_e_Å": 0.18}, {"state": "the surface after the step", "is": "a minimum", "lengths_Å": {"O85–H123": 0.96}, "stiff_vibrations_per_cm": [3825], "bonded_neighbours_Å": {"O85": "H123 0.96, Si61 1.65", "H123": "O85 0.96"}, "bader_charges_e": {"O85": -1.47, "H123": 0.69}, "gap_eV": {"r²SCAN+rVV10": 6.47, "HSE06-D3(BJ)": 7.48}, "band_edges_from_the_vacuum_eV": {"r²SCAN+rVV10": {"highest_filled": -7.92, "lowest_empty": -1.45}, "HSE06-D3(BJ)": {"highest_filled": -8.85, "lowest_empty": -1.37}}, "dipole_e_Å": 0.1}, {"state": "the first leaving gas", "is": "a molecule of CH₄O", "lengths_Å": {"O119–H117": 0.96}, "stiff_vibrations_per_cm": [1365, 1462, 1486, 1498, 2979, 3033, 3107, 3794], "bonded_neighbours_Å": {"H117": "O119 0.96", "O119": "H117 0.96, C118 1.42"}, "bader_charges_e": {"H117": 0.61, "O119": -1.17}, "homo_lumo_gap_eV": {"r²SCAN+rVV10": 6.38, "HSE06-D3(BJ)": 7.04}}, {"state": "the second leaving gas", "is": "a molecule of SiF₄", "lengths_Å": {"Si81–F116": 1.56}, "bonded_neighbours_Å": {"Si81": "F114 1.56, F112 1.56, F111 1.56, F116 1.56", "F116": "Si81 1.56"}, "bader_charges_e": {"Si81": 3.3, "F116": -0.82}, "homo_lumo_gap_eV": {"r²SCAN+rVV10": 10.5, "HSE06-D3(BJ)": 11.51}}]}, "structures": {"about": "Positions in Å of the reacting groups and the atoms that hold them, with the vacuum along +z. The minima and saddles are r²SCAN+rVV10's. The slab is periodic in its plane, so two bonded atoms may be printed a cell apart.", "the path's start": "Si61 7.42 14.23 11.88; O78 3.52 13.15 12.50; Si81 6.10 13.87 14.53; O85 6.41 13.57 12.99; F111 5.91 15.43 14.74; F112 7.29 13.48 15.47; F114 4.77 13.22 15.04; F116 3.92 10.39 14.49; H117 4.89 10.71 14.56; C118 6.77 10.45 15.89; O119 6.23 11.00 14.66; H120 6.67 9.37 15.89; H121 7.81 10.74 15.98; H122 6.19 10.89 16.70; H123 6.71 10.61 13.90", "saddle 1": "Si61 7.38 14.24 11.93; O78 3.52 13.12 12.49; Si81 5.85 14.00 14.52; O85 6.31 13.66 13.02; F111 5.73 15.58 14.65; F112 6.94 13.64 15.59; F114 4.44 13.49 14.98; F116 5.86 11.35 14.62; H117 6.84 11.29 14.68; C118 9.19 11.46 15.79; O119 8.32 11.34 14.66; H120 10.19 11.13 15.52; H121 9.21 12.49 16.16; H122 8.79 10.80 16.56; H123 8.61 11.95 13.96", "saddle 2": "Si61 7.25 14.26 11.93; O78 3.66 12.93 12.45; Si81 5.10 13.67 14.26; O85 6.16 13.69 12.93; F111 4.59 15.20 14.00; F112 6.10 14.00 15.49; F114 3.68 13.31 15.00; F116 5.46 11.97 14.35; H117 6.84 11.88 14.41; C118 8.51 12.27 15.68; O119 7.89 11.86 14.41; H120 9.53 11.90 15.65; H121 8.48 13.35 15.77; H122 7.94 11.78 16.46; H123 8.21 12.42 13.65", "saddle 3": "Si61 7.22 14.22 11.94; O78 3.83 12.85 12.37; Si81 4.73 13.42 13.97; O85 6.20 13.56 12.97; F111 4.24 14.94 13.67; F112 5.55 13.77 15.34; F114 3.27 13.08 14.75; F116 5.13 11.74 14.14; H117 6.52 11.66 14.59; C118 8.14 12.31 15.81; O119 7.53 11.85 14.55; H120 9.10 12.75 15.53; H121 7.48 13.04 16.27; H122 8.27 11.43 16.42; H123 7.52 12.58 13.87", "saddle 4": "Si61 7.47 14.15 11.86; O78 3.55 12.85 12.50; Si81 4.43 13.30 14.69; O85 6.57 13.42 12.98; F111 4.43 14.72 14.02; F112 5.29 13.56 15.99; F114 2.93 13.08 15.19; F116 4.93 11.85 14.30; H117 7.18 11.14 14.91; C118 8.47 12.37 15.76; O119 7.83 11.78 14.61; H120 9.17 13.11 15.37; H121 7.75 12.85 16.42; H122 9.03 11.61 16.31; H123 7.07 12.77 13.55", "the path's end": "Si61 7.38 14.11 11.85; O78 3.45 13.34 12.57; Si81 4.14 12.71 15.75; O85 6.22 13.36 12.72; F111 4.97 13.89 15.16; F112 4.74 12.28 17.13; F114 2.67 13.22 15.98; F116 4.03 11.45 14.82; H117 6.79 10.97 14.15; C118 8.04 11.87 15.38; O119 6.77 11.76 14.71; H120 7.99 12.77 15.99; H121 8.21 11.00 16.01; H122 8.85 11.97 14.66; H123 6.48 12.88 13.56"}, "notes_on_the_results": {"doubts": ["At saddle 2 none of the step's own bonds is clearly forming or breaking: each is either well beyond a bond's length or little changed by the unstable mode, in which F111 moves most. So it's either a very loose saddle or that of another motion on the way, such as a group's turning. Values that rest on it are this path's, and a better path may lie lower."]}, "run_times": ["search for the lowest product with the learned potential PET-MAD and D3(BJ), 4 runs (113 to 123 atoms): 320 to 752 s each on 16 vCPUs (AMD EPYC, Intel Xeon).", "relaxations with the learned potential PET-MAD and D3(BJ) (115 atoms): 637 s on 8 vCPUs (AMD EPYC).", "search for the step's paths with the learned potential PET-MAD and D3(BJ), 2 runs (123 atoms): 6,882 to 14,226 s each on 16 vCPUs (AMD EPYC, Intel Xeon).", "starts for a second search with the learned potential PET-MAD and D3(BJ), 2 runs (123 atoms): 351 to 423 s each on 8 vCPUs (AMD EPYC).", "searches for saddles and their ends with a learned potential, and not DFT, 2 runs (123 atoms): 188 to 245 s each on one shared H100.", "single points on a second search's paths with the learned potential PET-MAD and D3(BJ), 2 runs (123 atoms): 324 to 1,001 s each on 4 vCPUs (AMD EPYC).", "first guesses at the step's saddles with the learned potential PET-MAD and D3(BJ) (117 atoms): 450 s on 16 vCPUs (AMD EPYC).", "relaxations with a learned potential, and not DFT (112 atoms): 23 s on one shared H100.", "checks of the proposed structures with the learned potential PET-MAD and D3(BJ) (117 atoms): 38 s on 8 vCPUs (AMD EPYC).", "search for adsorbed complexes with the learned potential PET-MAD and D3(BJ), 2 runs (123 atoms): 890 to 983 s each on 16 vCPUs (AMD EPYC, Intel Xeon).", "single points of a molecule or a capped cluster in HSE06-D3(BJ), ωB97M-V, r²SCAN+rVV10, in a triple-zeta basis, in PySCF, 6 runs (2 to 15 atoms): 10 to 91 s each on 8 vCPUs (AMD EPYC, Intel Xeon).", "CCSD(T) of a molecule or a capped cluster in a triple-zeta basis, with MP2 in a quadruple-zeta one, in PySCF (15 atoms): 318 s on 16 vCPUs (Intel Xeon).", "CCSD(T) of a molecule or a capped cluster in a triple-zeta basis, with MP2 in a quadruple-zeta one, in PySCF, 5 runs (2 to 12 atoms): 10 to 55 s each on 8 vCPUs (AMD EPYC, Intel Xeon).", "single points of a molecule or a capped cluster in HSE06-D3(BJ), ωB97M-V, r²SCAN+rVV10, in a triple-zeta basis, in PySCF, 6 runs (23 atoms): 144 to 187 s each on 16 vCPUs (AMD EPYC, Intel Xeon).", "CCSD(T) of a molecule or a capped cluster in a triple-zeta basis, with MP2 in a quadruple-zeta one, in PySCF, in which at least one calculation stopped for want of memory, 6 runs (23 atoms): 61 to 71 s each on 16 vCPUs (AMD EPYC, Intel Xeon).", "CCSD(T) of a molecule or a capped cluster in a triple-zeta basis, with MP2 in a quadruple-zeta one, in PySCF, 6 runs (23 atoms): 1,329 to 1,965 s each on 32 vCPUs (AMD EPYC, Intel Xeon)."]}